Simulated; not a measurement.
{"material": "amorphous Al₃O₃N", "defect": "interstitial Ag", "method": "These results are calculated by density functional theory, in the hybrid HSE06 unless a key names another functional. The film is modelled by 6 periodic cells, with no surface, which were chosen from 12 for a low energy and a wide gap. First the learned potential PET-MAD-S 1.6 quenched them from the melt at about 60 K/ps, with springs to keep hot anions from pairing. r²SCAN then aged each by keeping whichever of over 100 local disturbances lowered it, and r²SCAN+rVV10 relaxed it to zero stress. Plain r²SCAN then relaxed its atoms once more. Each site is a random hollow of a cell. The film only relaxes about the defect, and isn't melted or annealed with it, so an impurity that was there during growth may be bonded otherwise. The search can move the defect by a bond or more, and to another place at each charge. Our plane-wave PAW DFT code relaxed each charge at fixed volume and spin, first in r²SCAN (500 eV) from distorted starts and from the neighbouring charges' structures, and then in HSE06 (450 eV) from the best of those, and at some sites also from the bond that two holes make in the cell with nothing added, at the k-point (¼, ¼, ¼), with Γ too for the band edges. Spin–orbit coupling and zero-point motion are left out. Charged cells have Kumagai and Oba's correction, and vertical levels that of Gake et al., both in our own code, with the film's dielectric constants from perturbation theory in r²SCAN, at Γ in one to three of its cells. A carrier that is trapped away from the defect gets a point charge of its own, even in a neutral cell. Where such a neutral has one pair and no spin, the defect's point charge is shifted by the dipole of the ions' moves. With a distant carrier the correction is rough, and can be off by more than the error stated below.", "known_error": "In our tests, mostly on vacancies, H and main-group guests in oxides and nitrides, a site's thermodynamic level in HSE06 moved by 0.05 eV in VASP at the same structures (root mean square), by 0.2 in a cell four times as large, and by 0.2 with 60% more starts, which moved a mean of six sites by 0.1. Most hardly moved, and a few by 1 eV or more. Those starts moved HSE06's vertical levels by 0.4 eV, and formation energies in both HSE06 and r²SCAN by 0.2, apart from two sites in Si₃N₄. Where we compared them, HSE06's gaps of such cells lay from about 1.5 eV under measured ones (SiO₂ and AlN) to about 1 over (Nb₂O₅), so whether a level near an edge is in a real film's gap isn't settled.", "check_against_measurements": "We found no measured level of an identified defect in an amorphous nitride. In HSE06, eleven vertical levels in amorphous oxides were 0.9 eV from measured absorption, photoemission and detrapping energies (root mean square), which misses our bar of 0.6, though an absorption also has the attraction that these leave out. The error in a change was 1.2 eV, against 2.1 for predicting none. HSE06's thermodynamic levels in two silicate glasses failed against redox potentials in melts: under 80% of pairs were in order, and changes were worse than predicting none. A melt compensates each charge and these cells don't, and the errors follow the defect's charge, by about 1 eV for each unit.", "definitions": "A level is the Fermi level at which two relaxed charges are equal in energy, whatever barrier lies between them. A vertical level keeps the atoms of its first charge, and has no attraction between electron and hole. Each method's edges are its own highest filled and lowest empty levels of the same cell with nothing added. They can be tail states, and they and the film's own traps can lie on the miscoordinated atoms that a fast quench leaves. U is the level at which a charge gains an electron less that at which it loses one. It is given only at sites where every carrier is on or beside the defect, and the spin on the Ag changes in both steps with no bond between anions made or broken, so its mean needn't be the difference of the mean levels. A carrier counts as spread if under about half of it lies in a sphere of 15 atoms' volume. So small a cell can't hold a shallow, hydrogen-like state. A state with no unpaired electron is spin-restricted. Each method has its own state of each charge, which is the lowest that it found before any correction, except that one with a spread carrier has to be 0.7 eV lower to count, and one with a carrier trapped elsewhere 0.5 eV. Charges that weren't tried can be lower, as the film itself can trap further carriers. A bond is any contact within 0.45 Å of the covalent radii's sum that no third atom bridges at over 80°. But two cations, or two anions, that have two N or O neighbours in common count as bonded only if they share a filled orbital near the gap. Formation energies have the Fermi level at the method's own valence edge, and exchange atoms with fcc Ag. They leave out what the glass itself gained, where undoing the defect shows a gain. If the Ag held all the change, its formal valence would be the charge. An atom's spin or share is that in its Voronoi cell. Where a state lists contacts between the film's cations, two that have an N or O neighbour in common appear only if they share a filled orbital near the gap. A real bond can be missing from that list.", "charges_tried": ["+3", "+2", "+1", "0", "−1"], "site": "1 of 6", "place_angstrom": [4.53, 6.52, 4.31], "the_host_cells_atoms_by_number_of_bonds_in_r2scan": {"Al": {"4": 28, "5": 18, "6": 2}, "N": {"4": 16}, "O": {"3": 42, "4": 6}}, "structure_before_relaxing_made_from_the_r2scan_host": {"lattice_angstrom": [[10.774, 0.157, -0.122], [0.156, 10.521, -0.106], [-0.125, -0.107, 10.393]], "positions_angstrom": {"Al1": [5.99, 8.97, 6.45], "Al2": [10.01, 6.45, 3.83], "Al3": [9.03, 1.43, 5.79], "Al4": [8.91, 4.78, 9.29], "Al5": [5.64, 1.36, 5.29], "Al6": [7.68, 0.82, 0.96], "Al7": [2.91, 2.69, 2.61], "Al8": [1.27, 5.14, 8.08], "Al9": [4.89, 2.21, 9.53], "Al10": [9.44, 9.03, 2.05], "Al11": [3.37, 8.53, 4.75], "Al12": [6.07, 7.65, 3.89], "Al13": [5.68, 3.26, 1.41], "Al14": [7.52, 6.14, 5.97], "Al15": [10.36, 1.23, 1.78], "Al16": [0.39, 3.53, 4.42], "Al17": [7.42, 10.26, 3.69], "Al18": [6.94, 5.5, 3.08], "Al19": [7.24, 8.26, 1.04], "Al20": [1.81, 1.63, 10.02], "Al21": [9.11, 9.63, 8.13], "Al22": [4.69, 8.65, 9.72], "Al23": [5.06, 0.33, 1.96], "Al24": [8.85, 3.89, 2.1], "Al25": [1.78, 0.96, 4.71], "Al26": [5.54, 5.31, 9.24], "Al27": [4.84, 6.03, 6.11], "Al28": [10.25, 7.15, 7.22], "Al29": [6.33, 3.28, 6.9], "Al30": [2.38, 6.76, 10.2], "Al31": [2.74, 8.06, 7.6], "Al32": [7.39, 7.44, 8.73], "Al33": [1.24, 9.18, -0.06], "Al34": [1.91, 7.12, 2.56], "Al35": [1.87, 6.08, 5.5], "Al36": [10.3, 6.59, 0.78], "Al37": [6.49, 0.01, 8.87], "Al38": [3.19, 3.37, 5.77], "Al39": [1.0, 2.23, 6.86], "Al40": [0.38, 3.56, 1.07], "Al41": [0.56, 10.11, 7.22], "Al42": [9.68, 1.63, 9.02], "Al43": [9.36, 4.03, 6.96], "Al44": [2.33, 10.33, 2.22], "Al45": [8.98, 8.81, 5.14], "Al46": [3.57, 0.42, 7.5], "Al47": [3.39, 4.56, 0.68], "Al48": [4.64, 7.42, 1.71], "N49": [1.4, 6.79, 7.15], "N50": [10.15, 3.0, 5.73], "N51": [7.06, 8.84, 4.82], "N52": [2.11, 2.83, 4.29], "N53": [2.14, 3.19, 0.93], "N54": [9.74, 4.83, 0.56], "N55": [3.16, 6.29, 1.48], "N56": [6.66, 8.75, 9.76], "N57": [10.15, 5.36, 7.97], "N58": [4.9, 3.92, 10.24], "N59": [5.91, 1.47, 0.71], "N60": [2.81, 8.33, 9.42], "N61": [6.42, 7.02, 2.15], "N62": [4.21, 7.85, 6.32], "N63": [7.74, 9.84, 1.96], "N64": [6.2, 5.98, 4.72], "O65": [4.31, 3.71, 2.37], "O66": [7.42, 9.76, 7.37], "O67": [1.89, 8.7, 1.81], "O68": [4.75, -0.51, 8.6], "O69": [4.79, 9.22, 1.15], "O70": [10.84, 9.83, 8.81], "O71": [1.8, 3.84, 6.99], "O72": [7.35, 5.7, 9.3], "O73": [8.72, 5.33, 3.31], "O74": [2.31, 5.14, 9.49], "O75": [9.72, 8.23, 3.62], "O76": [10.38, 10.09, 1.11], "O77": [4.94, 2.91, 5.73], "O78": [0.61, 7.18, 10.34], "O79": [9.13, 6.86, 5.64], "O80": [7.71, 4.49, 6.58], "O81": [4.86, 6.79, 9.92], "O82": [5.05, 10.56, 6.09], "O83": [8.79, 0.1, 4.65], "O84": [4.45, 8.07, 3.44], "O85": [2.8, 10.04, 4.12], "O86": [5.85, 0.78, 3.61], "O87": [10.16, 8.96, 6.5], "O88": [1.85, 0.24, 0.53], "O89": [3.33, 1.58, 9.03], "O90": [7.06, 4.02, 2.12], "O91": [2.33, 9.75, 7.17], "O92": [3.51, 1.04, 2.34], "O93": [2.07, 7.37, 4.32], "O94": [0.46, 5.27, 4.8], "O95": [2.72, 1.62, 6.4], "O96": [0.7, 1.71, 8.53], "O97": [9.4, 0.74, 7.43], "O98": [7.26, 1.95, 5.84], "O99": [10.54, 3.45, 2.64], "O100": [5.31, 4.86, 7.5], "O101": [0.86, 0.83, 3.06], "O102": [0.33, 6.33, 2.46], "O103": [8.96, 7.67, 1.02], "O104": [6.68, 7.24, 7.11], "O105": [3.39, 5.18, 5.51], "O106": [10.62, 2.14, 0.23], "O107": [0.5, 0.65, 5.9], "O108": [8.19, 0.52, 9.65], "O109": [8.87, 3.16, 8.53], "O110": [6.04, 1.97, 8.24], "O111": [8.69, 1.96, 1.89], "O112": [9.06, 7.84, 8.43], "Ag113": [4.53, 6.52, 4.31]}}, "gap_in_hse06_ev": 4.67, "gap_in_r2scan_ev": 3.72, "levels": [{"charges": "+3/+2", "above_valence_edge_in_hse06_ev": 1.35, "below_conduction_edge_in_hse06_ev": 3.32, "above_valence_edge_in_r2scan_ev": 0.38, "notes_on_hse06": ["Here a carrier lies mainly on the film's atoms beyond the defect's first neighbours at charge +3 and +2, in a trap that the film has anyway or that the defect made."]}, {"charges": "+2/+1", "above_valence_edge_in_hse06_ev": 1.04, "below_conduction_edge_in_hse06_ev": 3.63, "above_valence_edge_in_r2scan_ev": 0.38, "notes_on_hse06": ["Here a carrier lies mainly on the film's atoms beyond the defect's first neighbours at charge +2, in a trap that the film has anyway or that the defect made."]}, {"charges": "+1/0", "above_valence_edge_in_hse06_ev": 4.45, "below_conduction_edge_in_hse06_ev": 0.22, "above_valence_edge_in_r2scan_ev": 3.63}, {"charges": "0/−1", "above_valence_edge_in_hse06_ev": 3.44, "below_conduction_edge_in_hse06_ev": 1.23, "above_valence_edge_in_r2scan_ev": 2.75}, {"charges": "+3/+1", "above_valence_edge_in_hse06_ev": 1.19, "below_conduction_edge_in_hse06_ev": 3.47, "above_valence_edge_in_r2scan_ev": 0.38, "notes_on_hse06": ["Here a carrier lies mainly on the film's atoms beyond the defect's first neighbours at charge +3, in a trap that the film has anyway or that the defect made."]}, {"charges": "+1/−1", "above_valence_edge_in_hse06_ev": 3.95, "below_conduction_edge_in_hse06_ev": 0.72, "above_valence_edge_in_r2scan_ev": 3.19}], "vertical_levels": [{"from_charge": "0", "to_charge": "+1", "above_valence_edge_in_hse06_ev": 2.99, "below_conduction_edge_in_hse06_ev": 1.68}, {"from_charge": "−1", "to_charge": "0", "above_valence_edge_in_hse06_ev": 1.59, "below_conduction_edge_in_hse06_ev": 3.08}], "u_by_charge_in_hse06_ev": {"0": -1.01}, "states_in_hse06": [{"charge": "+3", "unpaired_electrons": 0, "carriers": "some trapped elsewhere in the film", "lowest_of_the_charges_tried_at_fermi_levels": "below 1.19 eV", "formation_energy_in_r2scan_ev": -0.62, "correction_included_in_hse06_ev": 2.32, "bonds_of_the_added_Ag": "O at 2.16, O at 2.30, N at 2.42, N at 2.49 Å", "new_bonds_between_anions": ["N56–O81 at 1.50 Å"], "trapped_pairs": [{"what": "two holes, in a new bond", "mainly_on": [{"atom": "N56", "from_the_added_atom_angstrom": 5.3, "bonds": "O at 1.50, Al at 1.84, Al at 1.91, Al at 1.93 Å"}, {"atom": "O81", "from_the_added_atom_angstrom": 4.2, "bonds": "N at 1.50, Al at 1.84, Al at 2.10 Å"}]}], "other_minima": [{"uncorrected_energy_over_this_in_hse06_ev": 0.13, "unpaired_electrons": 0}, {"uncorrected_energy_over_this_in_hse06_ev": 0.68, "unpaired_electrons": 2}, {"uncorrected_energy_over_this_in_hse06_ev": 3.36, "unpaired_electrons": 2}], "unpaired_electrons_tried_in_either_method": [0, 2], "starts": {"HSE06": 5, "r²SCAN": 21}, "largest_force_ev_per_angstrom": 0.019, "relaxed_positions_of_atoms_that_moved_over_0.15_angstrom": {"Al22": [4.66, 9.0, 9.76], "Al26": [5.67, 5.14, 9.31], "Al27": [4.93, 6.1, 6.25], "Al30": [2.3, 6.89, 10.19], "Al32": [7.42, 7.18, 8.6], "Al33": [0.87, 9.3, 0.17], "Al37": [6.6, 0.55, 8.43], "Al47": [3.25, 4.61, 0.48], "N56": [6.23, 7.87, 9.82], "N60": [3.16, 8.14, 9.32], "O65": [4.47, 3.38, 2.68], "O66": [7.33, 9.6, 7.55], "O68": [4.96, -0.13, 8.89], "O70": [10.7, 9.9, 8.9], "O72": [7.43, 5.49, 9.22], "O74": [2.19, 5.23, 9.52], "O81": [5.34, 6.72, 10.2], "O82": [5.14, 10.62, 6.3], "O91": [2.35, 9.77, 7.32], "O96": [0.69, 1.55, 8.48], "O105": [3.42, 5.21, 5.66], "O110": [6.03, 2.23, 8.3], "Ag113": [4.09, 5.36, 3.46]}}, {"charge": "+2", "unpaired_electrons": 1, "carriers": "some trapped elsewhere in the film", "formation_energy_in_r2scan_ev": -0.24, "correction_included_in_hse06_ev": 1.32, "bonds_of_the_added_Ag": "O at 2.17, O at 2.30, N at 2.44, N at 2.47 Å", "atoms_with_most_spin": [{"atom": "N60", "spin": 0.77, "from_the_added_atom_angstrom": 5.5, "bonds": "Al at 1.81, Al at 1.84, Al at 1.88 Å"}, {"atom": "O81", "spin": 0.15, "from_the_added_atom_angstrom": 4.2, "bonds": "Al at 1.79, Al at 1.96, Al at 2.02 Å"}], "other_minima": [{"uncorrected_energy_over_this_in_hse06_ev": 2.59, "unpaired_electrons": 1}], "unpaired_electrons_tried_in_either_method": [1], "starts": {"HSE06": 2, "r²SCAN": 16}, "largest_force_ev_per_angstrom": 0.049, "relaxed_positions_of_atoms_that_moved_over_0.15_angstrom": {"Al15": [10.35, 1.38, 1.87], "Al22": [4.88, 8.72, 9.72], "Al27": [4.92, 6.09, 6.23], "Al30": [2.26, 6.84, 10.25], "Al33": [0.77, 9.31, 0.2], "Al47": [3.28, 4.58, 0.48], "Al48": [4.71, 7.41, 1.57], "N60": [3.16, 8.08, 9.28], "O65": [4.48, 3.35, 2.6], "O70": [10.71, 9.87, 8.89], "O74": [2.19, 5.22, 9.51], "O76": [10.3, 10.19, 1.21], "O78": [0.55, 7.32, 10.34], "O91": [2.31, 9.73, 7.38], "Ag113": [4.16, 5.31, 3.46]}}, {"charge": "+1", "unpaired_electrons": 0, "carriers": "on or beside the defect", "lowest_of_the_charges_tried_at_fermi_levels": "above 1.19 eV and below 3.95 eV", "formation_energy_in_r2scan_ev": 0.14, "correction_included_in_hse06_ev": 0.5, "bonds_of_the_added_Ag": "O at 2.18, O at 2.30, N at 2.41, N at 2.46 Å", "unpaired_electrons_tried_in_either_method": [0, 2], "starts": {"HSE06": 1, "r²SCAN": 12}, "largest_force_ev_per_angstrom": 0.046, "relaxed_positions_of_atoms_that_moved_over_0.15_angstrom": {"Al27": [4.91, 6.1, 6.27], "Al47": [3.31, 4.55, 0.49], "O65": [4.48, 3.33, 2.59], "Ag113": [4.16, 5.3, 3.47]}}, {"charge": "0", "unpaired_electrons": 1, "carriers": "on or beside the defect", "formation_energy_in_r2scan_ev": 3.77, "bonds_of_the_added_Ag": "O at 2.23, O at 2.40, N at 2.49, Al at 2.76 Å", "atoms_with_most_spin": [{"atom": "Ag113", "spin": 0.3}, {"atom": "N55", "spin": 0.12, "from_the_added_atom_angstrom": 2.5, "bonds": "Al at 1.86, Al at 1.87, Al at 1.94, Al at 1.96, Ag at 2.49 Å"}, {"atom": "Al34", "spin": 0.1, "from_the_added_atom_angstrom": 2.8, "bonds": "O at 1.77, O at 1.78, O at 1.83, N at 1.96, Ag at 2.76 Å"}], "unpaired_electrons_tried_in_either_method": [1], "starts": {"HSE06": 2, "r²SCAN": 12}, "largest_force_ev_per_angstrom": 0.028, "relaxed_positions_of_atoms_that_moved_over_0.15_angstrom": {"Al27": [4.93, 6.1, 6.28], "Al47": [3.32, 4.63, 0.46], "Al48": [4.6, 7.57, 1.78], "N55": [3.25, 6.36, 1.31], "O65": [4.62, 3.25, 2.66], "O81": [5.01, 6.83, 9.49], "O90": [7.13, 4.11, 1.99], "O93": [2.01, 7.49, 4.4], "O105": [3.41, 5.21, 5.78], "Ag113": [3.85, 5.19, 3.43]}}, {"charge": "−1", "unpaired_electrons": 0, "carriers": "on or beside the defect", "lowest_of_the_charges_tried_at_fermi_levels": "above 3.95 eV", "formation_energy_in_r2scan_ev": 6.53, "correction_included_in_hse06_ev": -0.18, "bonds_of_the_added_Ag": "O at 2.30, Al at 2.47, N at 2.58, Al at 2.74, Al at 2.78 Å", "unpaired_electrons_tried_in_either_method": [0], "starts": {"HSE06": 1, "r²SCAN": 11}, "largest_force_ev_per_angstrom": 0.029, "relaxed_positions_of_atoms_that_moved_over_0.15_angstrom": {"Al1": [5.96, 9.07, 6.59], "Al7": [3.11, 2.55, 2.58], "Al13": [5.53, 3.83, 1.58], "Al23": [4.99, 0.55, 1.87], "Al37": [6.41, -0.21, 9.17], "Al44": [2.14, 10.25, 2.28], "Al47": [3.28, 4.65, 0.51], "Al48": [4.6, 7.54, 1.82], "N56": [6.64, 8.59, 9.82], "N59": [6.01, 1.0, 0.26], "O65": [4.85, 2.38, 2.11], "O66": [7.37, 9.81, 7.53], "O68": [4.76, -0.74, 8.45], "O81": [4.74, 6.73, 9.62], "O85": [2.55, 9.92, 4.22], "O90": [7.18, 4.19, 1.86], "O92": [3.34, 0.77, 2.5], "O108": [8.37, 0.44, 9.69], "O110": [5.98, 2.28, 8.17], "Ag113": [4.29, 4.92, 3.42]}}]}